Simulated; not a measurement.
{"formula": "LiAgS", "space_group": "Fddd", "property": "band gap", "method": {"name": "HSE06, without phonons or spin–orbit coupling, but for the values that name the coupling", "program": "dft", "known_error": "In our tests on 80 compounds of Cu or Ag, HSE06 missed the measured gap by 0.35 eV on average, and was usually too narrow."}, "structure": {"origin_choice": 2, "cell": {"a": 8.347, "b": 9.308, "c": 11.625}, "sites": [["Li", "16g", 0.125, 0.125, 0.4881], ["Ag", "16c", 0, 0, 0], ["S", "16f", 0.125, 0.4192, 0.125]], "relaxed_in": "r²SCAN", "starting_structure": "a calculated one, made by putting other elements into a structure from the Materials Project or the Crystallography Open Database and relaxing it with the learned potential PET-OMat"}, "values": {"band_gap_eV": 2.23, "gap_type": "direct", "valence_top_at": "Γ", "conduction_bottom_at": "Γ", "least_direct_gap_eV": 2.23, "band_gap_with_spin_orbit_eV": 2.21}, "ground_state": {"method": "r²SCAN", "program": "dft", "energy_above_hull_meV_per_atom": 0, "band_gap_eV": 1.71, "magnetic_order": "none"}, "notes_on_the_results": {"notes": ["The gap with spin–orbit coupling is HSE06's, less the 0.02 eV that the coupling takes from the gap in r²SCAN on this structure."]}, "run_times": {"this_property": ["HSE06 single point with band energies (12 atoms, 45 k-points, bands at 5 k-points): 13 s on 16 vCPUs (AMD EPYC).", "r²SCAN+SOC single point with band energies (12 atoms, 36 k-points, with a search for the band edges over many further k-points): 12 s on 16 vCPUs (Intel Xeon).", "Together these used 6.7 vCPU-minutes.", "Of these, the runs added for a study of the band edges with spin–orbit coupling (methods run: r²SCAN+SOC) used 3.2 vCPU-minutes.", "A calculation may also rest on runs that weren't added for it."]}}